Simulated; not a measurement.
{"formula": "K3CuF6", "space_group": "P-1", "property": "relaxed structure and formation energy", "method": {"name": "r²SCAN", "program": "dft", "known_error": "On oxides and halides in our tests, it missed measured formation enthalpies by 0.07 eV per atom and volumes by 1% on average. Its competing phases and elements may have used any of our builds. Put on one zero, their energies agreed within 0.13 meV per atom in nine of ten, but about one magnetic run in fifty ended in another state."}, "notes": ["DFT took every step of the relaxation. No distortion of lower symmetry was looked for, except any that an order of spins or orbitals brings, so the crystal may be unstable against one.", "The hull is built from a list of measured and predicted phases of these elements, in the same method. Most of those were relaxed by a learned potential and then loosely by DFT, which in a few left the potential's cell as it was.", "In our tests the cohesive energies of 22 transition metals missed by 0.4 eV per atom on average, and a compound carries its elements' errors in proportion.", "A label such as K1 counts that element's sites, in the structure's order.", "The formation energy is relative to bcc K, fcc Cu and F₂ molecules.", "Its gap is called direct or indirect in the zone of the magnetic cell, which is twice as large as the crystal's primitive cell and folds its bands.", "r²SCAN can choose the wrong magnetic order, or give one to a crystal that really has none."], "caution": "Some of these results are doubtful; see the notes after them.", "structure": {"cell": {"a": 5.935, "b": 5.992, "c": 6.156, "alpha": 62, "beta": 61.7, "gamma": 60.52}, "sites": [["K", "1a", 0, 0, 0], ["K", "2i", 0.2481, 0.2493, 0.2679], ["Cu", "1h", 0.5, 0.5, 0.5], ["F", "2i", 0.2371, 0.3308, 0.6679], ["F", "2i", 0.2436, 0.7831, 0.6449], ["F", "2i", 0.3789, 0.6893, 0.2048]], "relaxed_in": "r²SCAN", "before_relaxation": {"source": "a calculated one from the Alexandria database", "space_group": "P-1", "cell": {"a": 6.029, "b": 6.077, "c": 6.271, "alpha": 61.6, "beta": 61.8, "gamma": 61.56}, "sites": [["K", "1a", 0, 0, 0], ["K", "2i", 0.2539, 0.243, 0.2684], ["Cu", "1h", 0.5, 0.5, 0.5], ["F", "2i", 0.2122, 0.3581, 0.6616], ["F", "2i", 0.2743, 0.777, 0.655], ["F", "2i", 0.3797, 0.7244, 0.2026]]}}, "values": {"formation_energy_eV_per_atom": -2.567, "energy_above_hull_meV_per_atom": 0, "cohesive_energy_eV_per_atom": 3.74, "band_gap_eV": 2.34, "gap_is_direct": true, "least_direct_gap_eV": 2.34, "density_g_per_cm3": 3.07, "volume_Å3_per_atom": 15.96, "magnetic_order": "antiferromagnetic", "kind_of_order_is_decided_in_this_method": true, "net_moment_μB_per_formula_unit": 0.0, "dimensions_of_bonding": 3, "is_polar": false, "nearest_neighbours_Å": {"Cu–F": 1.89, "K–F": 2.51}, "neighbours": {"K1": "6 F (2 at 2.51, 2 at 2.53 and 2 at 2.55 Å) [KF₆ octahedron, angles 83 to 97°]", "K2": "9 F at 2.67 to 3.31 Å [2 more F at 3.52 to 3.58 Å]", "Cu": "6 F (4 at 1.89 and 2 at 1.90 Å) [CuF₆ octahedron]", "F1": "1 Cu at 1.89 Å and 4 K (3 at 2.51 to 2.74 and 1 at 3.31 Å)", "F2": "1 Cu at 1.89 Å and 4 K (3 at 2.53 to 2.80 and 1 at 3.21 Å)", "F3": "1 Cu at 1.90 Å and 4 K at 2.55 to 3.22 Å"}, "shortest_distances_of_other_pairs_Å": {"K–Cu": 3.58, "K–K": 3.69}, "lowest_mixture_of_other_formulas": [{"formula": "K2CuF5", "space_group": "Pnma", "share_of_atoms": 0.8, "formation_energy_eV_per_atom": -2.462, "structure_is_from": "our own calculations"}, {"formula": "KF", "space_group": "Fm-3m", "share_of_atoms": 0.2, "formation_energy_eV_per_atom": -2.929, "structure_is_from": "the Materials Project"}], "energy_above_that_mixture_meV_per_atom": -12}, "notes_on_the_results": {"notes": ["The lowest orders that were compared lie within 1 meV per magnetic atom of each other, so in this method the crystal would order only below about 10 K, if at all, unless other pairs of spins couple more strongly.", "Started from a learned potential's guess instead, DFT relaxes the crystal into another form, which isn't clearly lower.", "Another structure of this formula, one from Alexandria in space group P2_1/c, lies 3 meV per atom below the crystal, which counts as a tie, and has nearly the same volume.", "Without a U, the gap in r²SCAN of a compound with moments on an open d shell can be several times too narrow."]}, "run_times": {"relaxation_and_ground_state": ["The learned potential PET-MAD, first guess at the structure, which DFT may not use (10 atoms): 21 s on 4 vCPUs (AMD EPYC).", "r²SCAN single point, 9 runs (10 atoms): from 8 s (48 k-points, spin-polarised, light settings) to 31 s (4×4×4 k-mesh, spin-polarised) on 4 vCPUs (Intel Xeon), summing to 2.1 min.", "r²SCAN single point, 8 runs (20 atoms, spin-polarised): from 8 s (24 k-points, light settings) to 28 s (126 k-points) on 16 vCPUs (Intel Xeon), summing to 94 s.", "r²SCAN relaxation, 9 runs (10 atoms): from 4 s (120 k-points, 2 steps) to 27 s (252 k-points, spin-polarised, 2 steps) on 16 vCPUs, summing to 2.1 min.", "r²SCAN single point with band energies, 2 runs (20 atoms, 126 k-points, spin-polarised): 36 s (bands at 56 k-points) and 68 s (bands at 112 k-points) on 16 vCPUs (Intel Xeon).", "Together these used 96 vCPU-minutes."]}}